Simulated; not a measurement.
{"formula": "La3Mg2Al7", "space_group": "R-3m", "property": "orbital make-up of the electronic states", "method": {"name": "r²SCAN, with Löwdin's projections of the states", "program": "our DFT code", "known_error": "In our tests on 61 crystals, our DFT code and VASP agreed within 0.05 eV on a centre and 1 point on a share nine times in ten, but another choice of orbitals often changes a share by 10 to 60% of itself, and typically moves a centre by 0.1 eV, or by 0.3 for an early metal's d and 0.7 for a metal's p."}, "notes": ["Our DFT code projects the states on free atoms' orbitals, made orthogonal by Löwdin's method, and our own script averages over energy, so counts and shares are approximate.", "A shell's centre is the mean energy of the middle 80% of its filled states, over all its element's atoms, and its marks are the means around their 10% and 90% points. Its count includes its share of the bonds, so a formally empty shell has one too.", "Energies are from the Fermi level, and states are counted down to −12 eV, or −17 for La 5d and Al 3p. A shell may have gaps between its marks, so its centre is a mean and needn't be a level. Weight in a distant band can pull a mark far out, and the centre too.", "Densities of states are of both spins, and are converged to about 5%, except beside narrow peaks and in dips. Those at the Fermi level are averaged over about 0.1 eV, so beside a steep edge they take in its tail.", "The rest of the states lies in shells that aren't named, such as most elements' outer s, or in no orbital, as between the atoms. Most metals' empty p shells aren't projected on, so their neighbours' counts and shares take in part of that weight.", "The d shell of La is wide enough to take in part of the neighbours' states, so its weight in the filled states and at the Fermi level can be too high.", "The f shell of La is empty in the free atom, so its count is mixed in from other states, and its weight in the filled states and at the Fermi level depends much on the projection."], "values": {"filled_shells": {"La 5d": {"electrons_per_atom": 2.5, "centre_eV": -2.0, "lower_mark_eV": -5.4, "upper_mark_eV": -0.4}, "La 4f": {"electrons_per_atom": 0.1, "centre_eV": -1.39, "lower_mark_eV": -3.9, "upper_mark_eV": -0.2}, "Al 3p": {"electrons_per_atom": 2.3, "centre_eV": -2.91, "lower_mark_eV": -6.7, "upper_mark_eV": -0.8}}, "states_at_the_fermi_level_per_eV_per_atom": 0.37, "mean_states_per_eV_per_atom_in_ranges_from_the_fermi_level": {"−1.5 to 0 eV": 0.45, "−0.3 to 0 eV": 0.39, "0 to 0.3 eV": 0.38, "0 to 1.5 eV": 0.63}, "shares_at_the_fermi_level_percent": {"La 5d": 40, "Al 3p": 34, "La 4f": 7, "the rest": 19}, "states_at_the_fermi_level_per_eV_per_atom_of_its_element": {"La 5d": 0.58, "La 4f": 0.097, "Al 3p": 0.22}}, "structure": {"cell": {"a": 5.774, "c": 27.456}, "sites": [["La", "3a", 0, 0, 0], ["La", "6c", 0, 0, 0.141], ["Mg", "6c", 0, 0, 0.3347], ["Al", "3b", 0, 0, 0.5], ["Al", "18h", 0.1644, 0.8356, 0.2485]], "relaxed_in": "r²SCAN", "starting_structure": "a calculated one from the Alexandria database"}, "ground_state": {"method": "r²SCAN", "program": "our DFT code", "energy_above_hull_meV_per_atom": 13, "magnetic_order": "none"}, "notes_on_the_results": {"notes": ["Within 1.5 eV of the Fermi level the density of states, per eV and atom and averaged over about 0.1 eV, is highest (1.10) at the upper end of that range. Within 1.5 eV of the Fermi level it is lowest (0.36) at +0.05 eV."]}, "run_times": {"this_property": ["Our DFT code, r²SCAN single point with density of states (12 atoms, 7×7×7 k-mesh, 14×14×14 k-mesh for the density of states): 21 s on 16 vCPUs (AMD EPYC)."]}}